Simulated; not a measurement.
{"formula": "CaAu6Ge2", "space_group": "P4/mmm", "property": "electric field gradients and quadrupole couplings", "method": {"name": "r²SCAN", "program": "dft", "known_error": "These runs use's own PAW data, which differ from the ground state's."}, "notes": ["The gradients are for atoms at rest. Vzz is the tensor's principal value of largest size. A coupling is the size of eQVzz/h, for the isotope's tabulated quadrupole moment Q (Stone, IAEA, INDC(NDS)-0833, 2021). A site's number counts its element's sites in the structure's order.", "Spin–orbit coupling is left out, which can move the gradients at and beside Au. In our tests it moved some heavy elements' by next to nothing, and Bi's in Bi₂Se₃ by over half."], "caution": "Some of these results are doubtful; see the notes after them.", "values": {"sites": {"Ca": {"Vzz_1e21_V_per_m2": -0.85, "asymmetry": 0.0, "isotope": "43Ca", "quadrupole_coupling_size_MHz": 0.839, "highest_NQR_line_MHz": 0.18}, "Au1": {"Vzz_1e21_V_per_m2": 4.42, "asymmetry": 0.0, "Vzz_axis": "along c", "isotope": "197Au", "quadrupole_coupling_size_MHz": 58.4, "highest_NQR_line_MHz": 29.2}, "Au2": {"Vzz_1e21_V_per_m2": 6.38, "asymmetry": 0.0, "Vzz_axis": "along c (towards a neighbouring Ge)", "isotope": "197Au", "quadrupole_coupling_size_MHz": 84.4, "highest_NQR_line_MHz": 42.2}, "Au3": {"Vzz_1e21_V_per_m2": 8.5, "asymmetry": 0.77, "Vzz_axis": "at right angles to c", "isotope": "197Au", "quadrupole_coupling_size_MHz": 112, "highest_NQR_line_MHz": 61.5}, "Ge": {"Vzz_1e21_V_per_m2": 4.31, "asymmetry": 0.0, "isotope": "73Ge", "quadrupole_coupling_size_MHz": 20.4, "highest_NQR_line_MHz": 3.4}}}, "structure": {"cell": {"a": 4.482, "c": 8.595}, "sites": [["Ca", "1a", 0, 0, 0], ["Au", "1b", 0, 0, 0.5], ["Au", "1d", 0.5, 0.5, 0.5], ["Au", "4i", 0, 0.5, 0.2837], ["Ge", "2h", 0.5, 0.5, 0.1424]], "relaxed_in": "r²SCAN", "starting_structure": "a calculated one from the Alexandria database"}, "ground_state": {"method": "r²SCAN", "program": "dft", "energy_above_hull_meV_per_atom": 46, "magnetic_order": "none"}, "notes_on_the_results": {"notes": ["At Au2, a coarser mesh of k-points changes the gradient by 5%.", "By Löwdin's projections in the DFT code, Au1's d orbitals hold 9.81 electrons, and dxy + dx²−y² − (dxz + dyz)/2 − dz² is 0.00, with z along the axis of Vzz; Au2's d orbitals hold 9.75 electrons, and dxy + dx²−y² − (dxz + dyz)/2 − dz² is +0.03, with z along the axis of Vzz; Au3's d orbitals hold 9.69 electrons, and dxy + dx²−y² − (dxz + dyz)/2 − dz² is −0.08, with z along the axis of Vzz. These counts move charge from anions to cations, so they compare only between sites with like neighbours, and to about 0.03 electron. A positive imbalance makes Vzz more positive, but uneven p orbitals, which aren't counted, often outweigh it.", "The gradient at Au1, Au2 and Au3 is less sure than the known error says. Those of linear gold(I) were 11 to 38% too small, and those of square-planar gold(III) up to 1.9 mm/s off, most of all where the measured one is near zero.", "At Ca and Ge, a coarser mesh of k-points may change the gradient by up to a quarter, or by 0.04 × 10²¹ V/m² where it is small."]}, "run_times": {"this_property": ["r²SCAN single point with electric field gradients (9 atoms, 2,268 k-points): 2.1 min on 4 vCPUs (Intel Xeon).", "r²SCAN single point with electric field gradients on a coarser k-mesh as a check (9 atoms, 1,000 k-points): 78 s on 4 vCPUs (Intel Xeon).", "r²SCAN single point (9 atoms, 512 k-points): 24 s on 4 vCPUs (AMD EPYC).", "Together these used 15 vCPU-minutes."]}}